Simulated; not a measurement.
{"material": "amorphous C₅₁H₂₀Si₁₆N₁₃ at 2.572 g/cm³", "nominal_atomic_percent": {"C": 51.0, "H": 20.0, "N": 13.0, "Si": 16.0}, "how_its_cells_were_made": "Learned potentials (NEPs) cooled 6 melts of about 115 atoms (starting temperature 4000 K) at 8.8 to 35 K/ps, at the stated density. Of several coolings of each, the amorphous one of lowest energy was annealed by the learned potential PET-MAD. The amorphous ones were 6 from NEP89. VASP, in r²SCAN+rVV10 without spin, then relaxed each glass's atoms at 0 K. Springs hindered gas molecules from forming while it was hot. The density is an input. So fast a quench leaves far more dangling bonds than a real film has, and the composition may really crystallise or unmix.", "caution": "Some of these results are doubtful; see the notes after them.", "cell": "Number 5 of 6. One cell's values scatter about the glass's.", "atoms_in_the_cell": {"C": 59, "H": 23, "N": 15, "Si": 18}, "structure": {"method": "A learned potential's quench, last relaxed in r²SCAN+rVV10 by our DFT code.", "cubic_cell_side_angstrom": 9.777, "positions_angstrom": {"C": [[6.74, 6.68, 1.23], [3.44, 1.04, 6.75], [8.89, 9.55, 7.25], [7.75, 0.8, 7.34], [4.29, 3.17, 4.95], [9.54, 7.36, 5.9], [4.63, 1.72, 7.4], [4.54, 7.43, 8.3], [7.02, 0.97, 3.75], [5.94, 9.01, 6.57], [7.58, 0.88, 5.07], [4.55, 8.98, 5.61], [9.22, 5.84, 5.94], [6.03, 4.31, 3.72], [5.37, 4.24, 5.0], [3.96, 0.67, 5.36], [9.68, 2.33, 7.66], [6.85, 2.85, 6.6], [8.47, 8.27, 6.56], [5.85, 6.2, 6.07], [3.66, 4.95, 6.4], [7.66, 2.55, 1.27], [5.75, 1.44, 3.77], [0.28, 4.76, 8.07], [0.31, 1.23, 8.71], [3.56, 3.61, 6.21], [6.54, 7.13, 5.42], [9.69, 3.55, 8.44], [9.58, 9.76, 8.57], [8.64, 5.16, 4.67], [8.31, 2.09, 6.86], [1.13, 7.46, 6.53], [4.98, 1.77, 5.04], [9.33, 4.22, 3.65], [7.16, 8.09, 6.25], [0.62, 5.16, 6.67], [2.98, 5.96, 7.28], [5.8, 1.78, 6.36], [2.72, 9.57, 7.22], [1.33, 1.61, 0.04], [1.96, 8.67, 6.2], [6.44, 5.26, 7.01], [5.55, 4.99, 2.61], [6.33, 4.04, 6.27], [6.11, 7.73, 4.12], [3.99, 6.64, 4.5], [5.44, 8.65, 8.13], [4.65, 5.58, 5.42], [6.67, 0.56, 6.35], [1.62, 6.24, 6.81], [3.42, 8.44, 6.47], [4.64, 8.07, 4.34], [3.33, 2.5, 7.14], [6.15, 2.46, 0.91], [6.61, 8.43, 9.0], [6.95, 5.32, 8.26], [6.74, 5.46, 1.81], [3.7, 7.27, 7.28], [8.59, 1.75, 5.38]], "H": [[6.73, 8.6, 3.91], [1.38, 2.69, 0.23], [1.03, 4.31, 6.1], [7.8, 4.59, 5.07], [7.19, 4.35, 8.68], [2.33, 1.36, 9.41], [8.21, 2.41, 0.33], [4.88, 9.52, 8.47], [0.68, 2.38, 6.88], [6.06, 2.07, 9.67], [2.95, 6.74, 4.81], [7.37, 0.94, 8.35], [7.39, 9.13, 8.77], [8.98, 8.78, 3.57], [4.86, 1.59, 8.45], [8.18, 5.97, 4.09], [9.6, 0.17, 6.52], [6.25, 7.04, 3.31], [2.79, 2.73, 8.05], [6.99, 3.8, 3.64], [2.48, 9.42, 8.27], [9.43, 3.42, 9.47], [8.39, 5.77, 6.64]], "N": [[9.07, 7.13, 9.42], [1.78, 2.28, 4.27], [5.14, 9.52, 1.65], [1.44, 9.17, 4.94], [0.89, 6.9, 2.98], [3.8, 2.61, 2.04], [1.91, 6.47, 0.13], [3.46, 7.34, 1.93], [9.77, 1.29, 2.68], [2.51, 4.76, 2.96], [9.77, 4.89, 1.19], [0.98, 8.86, 1.14], [2.71, 0.22, 2.69], [4.12, 4.73, 0.08], [8.01, 9.28, 1.31]], "Si": [[7.39, 6.78, 9.24], [5.09, 1.44, 2.07], [8.14, 0.98, 2.2], [0.29, 8.03, 4.19], [8.32, 4.24, 1.91], [4.8, 3.74, 1.13], [3.84, 5.91, 2.83], [9.32, 8.7, 0.25], [2.4, 0.65, 4.32], [0.05, 2.43, 4.04], [3.47, 6.05, 9.14], [1.31, 0.65, 1.69], [3.03, 3.21, 3.49], [1.79, 7.44, 1.54], [3.97, 8.78, 2.67], [0.83, 5.18, 2.73], [6.43, 8.53, 1.04], [0.38, 5.82, 9.54]]}}, "density": {"method": "It's an input.", "g_per_cm3": 2.57}, "pressure": {"method": "The static pressure at that density, in r²SCAN+rVV10 by our DFT code.", "known_error": "It was within 1.5 GPa of VASP's in 19 films. It depends on the quench, and isn't a prediction of a deposited film's stress.", "gpa": 4.2}, "thermal_conductivity": {"method": "Calculated by the harmonic theory of Allen and Feldman, in r²SCAN+rVV10 without spin, by our plane-wave PAW DFT code. That relaxed the cell's atoms again at its volume, to 0.003 eV/Å, and found its force constants by perturbation theory, at 500 eV and the k-point (¼, ¼, ¼). They were interpolated to 4×4×4 wavevectors, with the long-ranged forces of the Born charges. A mode's diffusivity sums its couplings to the others by the heat flux, and we gave that sum's delta function a Gaussian's standard deviation of 2.3 meV, which is four spacings of the lower half of the modes. The modes have Bose–Einstein statistics, and the structure is frozen at every temperature. Anharmonicity, the long free paths of sound waves, any electrons' heat and a film's interfaces are left out.", "known_error": "It failed its check, and can read far too low. For 17 films of silicon nitride, silicon and carbon at room temperature, it gave a median 0.7 of the measured value, and 0.4 to 1.0 for eight in ten. It told them apart no better than one constant does. Hydrogenated silicon came out at a third of the measured value, and a bulk diamond-like carbon at under a tenth. Three carbon films read 0.8 to 1.5 at room temperature, and 0.4 to 0.9 at 100 K.", "cautions": ["Some of these results are doubtful; see the notes after them."], "at_300_k_w_per_m_k": 1.24, "along_x_y_and_z_at_300_k_w_per_m_k": [1.18, 1.57, 0.96], "by_temperature_w_per_m_k": {"100 K": 0.408, "150 K": 0.683, "200 K": 0.913, "250 K": 1.1, "300 K": 1.24, "400 K": 1.43, "500 K": 1.55, "600 K": 1.63}, "notes_on_the_results": {"cautions": ["In this cell, halving or doubling the Gaussian changes the value at 100 K by 23%."]}}, "dielectric_response": {"method": "Perturbation theory in r²SCAN+rVV10 by our DFT code, on a shifted 2×2×2 mesh, with the ions' part from the harmonic modes at Γ. One soft mode can dominate that part in a cell.", "known_error": "These weren't checked against measurements, and defect levels in a quenched cell's gap can inflate them. In 16 cells the electronic constant was a median 7% above that of a method in VASP, and the static one 11%.", "electronic_dielectric_constant": 5.42, "static_dielectric_constant": 7.41, "mean_born_charges_e": {"C": -0.28, "H": 0.0, "N": -2.66, "Si": 3.13}}, "notes_on_the_results": {"caution": ["Some or all of this glass's cells have partly unmixed, into domains about as wide as a cell. So the values can depend on the cell's size, and needn't be a uniform glass's."]}, "run_times": ["r²SCAN+rVV10 relaxation, perturbation theory with a field and Allen–Feldman sums in our DFT code (115 atoms): 553 s on 16 vCPUs (AMD EPYC)."]}